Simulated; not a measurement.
{"series": "The step along [011] on TiN(100)", "what_changes": "the terraces' width", "about": "These values are gathered from the members' own records, and the series may have further members that aren't given here. A pair of members is compared in the methods that have both. The methods disagree on it if two put it in opposite orders, each by more than any stated margin, and it's otherwise too close to tell if one is within that margin. Signs are counted likewise. A percentage is null where the mean size is within the margin. Agreement between methods doesn't show that they're right.", "quantities": [{"quantity": "the step's energy, in meV/Å, with its lowest ending and the chemical potentials midway", "methods_and_checks": ["Single points in VASP on PBEsol's structures, each stretched to the method's own bulk lattice, at 0 K and with no reconstruction. The slabs are about 18 Å thick, with 0.3 eV of smearing. The method missed our check against 13 measured step energies: r²SCAN+rVV10 was within 20% on Cu, Ag, Pt and Pb, but far off on TiN(111) and Nb(110). Its dipoles were 28% and 76% under two measured ones."], "members": [{"member": "4.5 Å, on (3 -1 1)", "r²SCAN+rVV10": 318.5, "PBEsol": 395.0, "RPBE": 317.6, "LDA": 424.2}, {"member": "7.4 Å, on (5 -1 1)", "r²SCAN+rVV10": 296.5, "PBEsol": 374.3, "RPBE": 297.1, "LDA": 403.5}, {"member": "10.4 Å, on (7 -1 1)", "r²SCAN+rVV10": 278.6, "PBEsol": 356.5, "RPBE": 279.4, "LDA": 385.8}, {"member": "13.4 Å, on (9 -1 1)", "r²SCAN+rVV10": 274.1, "PBEsol": 351.4, "RPBE": 274.0, "LDA": 380.6}], "agreement": {"margin": 3.0, "all methods": {"on_each_member's_sign": {"agree": 4, "disagree": 0}, "on_each_pair's_order": {"agree": 6, "disagree": 0}}, "PBEsol against r²SCAN+rVV10": {"on_each_member's_sign": {"agree": 4, "disagree": 0}, "on_each_pair's_order": {"agree": 6, "disagree": 0}, "mean_difference": 77.4, "mean_absolute_difference_as_percent_of_the_mean_size": 26.5, "mean_absolute_difference_in_changes_between_members_as_percent_of_their_mean_size": 3.1}, "RPBE against r²SCAN+rVV10": {"on_each_member's_sign": {"agree": 4, "disagree": 0}, "on_each_pair's_order": {"agree": 6, "disagree": 0}, "mean_difference": 0.1, "mean_absolute_difference_as_percent_of_the_mean_size": 0.2, "mean_absolute_difference_in_changes_between_members_as_percent_of_their_mean_size": 3.8}, "LDA against r²SCAN+rVV10": {"on_each_member's_sign": {"agree": 4, "disagree": 0}, "on_each_pair's_order": {"agree": 6, "disagree": 0}, "mean_difference": 107.0, "mean_absolute_difference_as_percent_of_the_mean_size": 36.5, "mean_absolute_difference_in_changes_between_members_as_percent_of_their_mean_size": 3.3}}}, {"quantity": "the step's dipole, in debye for each period, with its lowest ending and the chemical potentials midway", "methods_and_checks": ["Single points in VASP on PBEsol's structures, each stretched to the method's own bulk lattice, at 0 K and with no reconstruction. The slabs are about 18 Å thick, with 0.3 eV of smearing. The method missed our check against 13 measured step energies: r²SCAN+rVV10 was within 20% on Cu, Ag, Pt and Pb, but far off on TiN(111) and Nb(110). Its dipoles were 28% and 76% under two measured ones."], "members": [{"member": "4.5 Å, on (3 -1 1)", "r²SCAN+rVV10": -0.633, "PBEsol": -0.598, "RPBE": -0.629, "LDA": -0.584}, {"member": "7.4 Å, on (5 -1 1)", "r²SCAN+rVV10": -0.647, "PBEsol": -0.614, "RPBE": -0.646, "LDA": -0.598}, {"member": "10.4 Å, on (7 -1 1)", "r²SCAN+rVV10": -0.613, "PBEsol": -0.6, "RPBE": -0.633, "LDA": -0.584}, {"member": "13.4 Å, on (9 -1 1)", "r²SCAN+rVV10": -0.635, "PBEsol": -0.608, "RPBE": -0.64, "LDA": -0.592}], "agreement": {"margin": 0.02, "all methods": {"on_each_member's_sign": {"agree": 4, "disagree": 0}, "on_each_pair's_order": {"agree": 0, "disagree": 0, "too_close_to_tell": 6}}, "PBEsol against r²SCAN+rVV10": {"on_each_member's_sign": {"agree": 4, "disagree": 0}, "on_each_pair's_order": {"agree": 0, "disagree": 0, "too_close_to_tell": 6}, "mean_difference": 0.027, "mean_absolute_difference_as_percent_of_the_mean_size": 4.3, "mean_absolute_difference_in_changes_between_members_as_percent_of_their_mean_size": null}, "RPBE against r²SCAN+rVV10": {"on_each_member's_sign": {"agree": 4, "disagree": 0}, "on_each_pair's_order": {"agree": 0, "disagree": 0, "too_close_to_tell": 6}, "mean_difference": -0.005, "mean_absolute_difference_as_percent_of_the_mean_size": 1.2, "mean_absolute_difference_in_changes_between_members_as_percent_of_their_mean_size": null}, "LDA against r²SCAN+rVV10": {"on_each_member's_sign": {"agree": 4, "disagree": 0}, "on_each_pair's_order": {"agree": 0, "disagree": 0, "too_close_to_tell": 6}, "mean_difference": 0.0425, "mean_absolute_difference_as_percent_of_the_mean_size": 6.7, "mean_absolute_difference_in_changes_between_members_as_percent_of_their_mean_size": null}}}]}